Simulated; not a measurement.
{"formula": "CaMgSi2O6", "space_group": "C2/c", "property": "point defect", "of": {"defect": "Al on Mg's site"}, "method": {"name": "r²SCAN supercell at one k-point, searched from several starting structures in PBEsol, corrected for its size, and set against HSE06's band edges", "program": "VASP 6.6.1, with our DFT code for the band edges and the permittivity, and pydefect 0.10.1 for the correction"}, "notes": ["Charges from +1 to −1 were calculated, in a supercell of 60 atoms whose images lie 9.6 Å apart. There, at one mean-value k-point, away from Γ, VASP relaxed twelve defect structures with PBEsol, and then, with r²SCAN, the best at each charge that the defect held. A relaxation stops, often at its first step in the second functional, once it is predicted to gain under 4 meV more in the first or 8 meV in the second, and that gain is counted. One that runs out of steps may have up to 50 meV left. The size correction (after Kumagai and Oba) uses a static permittivity of 6.0 to 7.0 by axis.", "The remaining notes are on the crystal's structure and ground state.", "The gap in r²SCAN is typically 20 to 30% too narrow, by our tests."], "caution": "Some of these results are doubtful; see the notes after them.", "structure": {"cell": {"a": 10.012, "b": 9.699, "c": 5.505, "beta": 110.84}, "sites": [["Ca", "4e", 0, 0.107, 0.25], ["Mg", "4e", 0, 0.7601, 0.25], ["Si", "8f", 0.1996, 0.417, 0.1987], ["O", "8f", 0.1143, 0.2751, 0.1114], ["O", "8f", 0.1272, 0.096, 0.6861], ["O", "8f", 0.1547, 0.4882, 0.4315]], "relaxed_in": "r²SCAN", "starting_structure": "a calculated one from the Materials Project"}, "values": {"host_band_gap_eV": 6.5, "stable_charges": [1, -1], "transition_levels": [{"charges": "+1/-1", "above_valence_band_eV": 5.41, "below_conduction_band_eV": 1.1}], "formation_energy_with_fermi_level_at_valence_band_top_eV": {"+1": -3.89, "-1": 6.92}, "formation_energy_with_fermi_level_in_mid_gap_eV": -0.64, "growth_for_these_energies": {"favours_the_defect": "most", "chemical_potentials_from_elements_at_0_K_eV": {"Al": -1.8, "Mg": -1.8}, "in_equilibrium_with": ["the phases into which the crystal would decompose, in its place", "elemental Si", "solid CaSiO₃ from the Materials Project", "solid Ca₃Mg₅Si₈O₂₄ from the Materials Project", "solid SiO₂ from the Materials Project", "solid Ca₆Mg₅Al₂Si₁₁O₃₆ from the Materials Project"]}}, "ground_state": {"method": "r²SCAN", "program": "our DFT code", "energy_above_hull_meV_per_atom": 80, "magnetic_order": "none"}, "notes_on_the_results": {"notes": ["Aligned by the mean electrostatic potential, HSE06's valence-band top lies 0.84 eV below r²SCAN's, and its conduction-band bottom 0.30 eV above r²SCAN's, whose gap is 5.36 eV with the supercell's settings. Unless it is said below, a deep level stays put while those edges move, so its depth changes by that edge's shift.", "The level (+1/−1) takes more than one electron at once (negative U), and there the charge 0 lies 0.29 eV higher with its electron self-trapped (and its self-interaction taken out).", "At a charge of +1, it has 4 O at 1.75 to 1.79 Å, where Mg had 4 O at 1.94 to 2.00 Å. At a charge of −1, it has 3 O at 1.82 to 1.85 Å, where Mg had 4 O at 1.94 to 2.00 Å (of which 1 O is now 3.39 Å away), and lies 1.2 Å off the site, and 3 O atoms have moved 0.6 to 0.8 Å off their sites.", "These energies put the crystal 65 meV per atom above its competing phases of other formulas, so it is taken as level with them, which narrows the chemical potentials' range or fixes them.", "The following capture's numbers are only for information, and aren't settled, since one of its two states is never stable. At a charge of 0 the defect can capture a hole from the valence-band top, which frees 5.69 eV. The atoms then move, by 2.7 amu^½ Å in mass-weighted distance, and give 1.76 eV to phonons, so the emission peaks at 3.93 eV. Of that relaxation, 0.48 eV is the correction for the cell's size, mostly for the ions' polarisation beyond it. The motion and its forces are only those within the cell. By the forces that set off that motion, the phonons' mean energy is 64 meV, and so the Huang–Rhys factor is 28. That makes the band 0.79 eV wide at half its height in the cold, and 0.86 eV at 300 K. The two states' parabolas cross 2.2 eV up, which is the classical barrier to capture without light. Any error in HSE06's gap passes into these energies. This capture is at the level (+1/0), 5.69 eV above the valence-band top and 0.81 eV below the conduction-band bottom. That isn't among the levels above, since the state at a charge of 0 misses being stable by 0.29 eV where it comes nearest. In that state the electron traps itself. 40% of its orbital is on one Al, with 29% in all on two O nearby. The Al's 4 bonds to O, of 1.75 to 1.79 Å, lengthen by between 0.10 and 0.15 Å. The Al moves 0.29 Å relative to those neighbours.", "With the Fermi level at the valence-band top, the formation energy is 1.80 eV at a charge of 0. By these runs that charge is never stable.", "O₂ is taken as no richer than at 1000 K and 1 bar, and all else is at 0 K. With the Fermi level less than 3.89 eV above the valence-band top its energy is below zero, so it would form until it had pushed the Fermi level back. No growth is in equilibrium with so unstable a crystal. Its own atoms' chemical potentials are on average 0.06 eV higher than those that are used, and one element's may be many times that, which would shift the formation energies, but not the levels.", "Only the nearest neighbours are listed, so longer bonds may be left out. HSE06 often makes so wide a gap too narrow, by a few tenths of an eV or, in the widest, by over 2 eV, so levels may lie further from one edge or both than is given, and one just inside the true gap may be missed. The edges' error also passes into the formation energies of charged states, and of those with a shallow or localised carrier.", "The remaining notes are on the crystal's structure and ground state.", "The crystal lies 80 meV per atom above another structure of this formula, a measured one (COD 1000007) in space group C2/c too but with its atoms arranged differently."], "on_the_method": {"known_error": "Twenty donors' levels were 0.15 eV from measured ones on average, but the seven deeper than 0.1 eV were 0.4 off and the worst 1.4; formation energies were 0.5 eV off for Schottky and Frenkel pairs, nearly all in halides, and a like calculation of neutral oxygen vacancies was 0.8 eV off."}}, "run_times": {"this_property": ["Our DFT code, r²SCAN single point (20 atoms, 36 k-points): 12 s on 4 vCPUs (AMD EPYC).", "Our DFT code, HSE06 single point with band energies (20 atoms, 24 k-points, bands at 1 k-point): 49 s on 16 vCPUs (AMD EPYC).", "Our DFT code, r²SCAN single point with band energies (20 atoms, 75 k-points, bands at 4 k-points): 17 s on 4 vCPUs (AMD EPYC).", "Our DFT code, r²SCAN DFPT Γ-point phonons, permittivity and Born charges with their ground state (20 atoms, 36 k-points, further k-points of its own for the field's response): 26 s on 16 vCPUs (AMD EPYC).", "pydefect, finite-size charge corrections, 14 runs: 2 to 3 s each on 4 vCPUs (AMD EPYC), summing to 37 s.", "Its runs, timed or not, include those on the perfect crystal, and any on an element, but not those behind its hull of competing phases."]}}